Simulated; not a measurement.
{"formula": "AlP", "space_group": "F-43m", "property": "relaxed structure and ground state", "method": {"name": "vdW-DF2", "program": "VASP 6.6.1", "in_general": "The crystal is relaxed with density functional theory in VASP, a plane-wave PAW code, using vdW-DF2, a nonlocal van der Waals functional, with spin. DFT starts from a learned potential's guess (PET-MAD or PET-OMat) where that lies near the starting structure, and from the starting structure too where the guess goes far. A few collinear magnetic orders are tried wherever a moment survives, and the relaxation keeps the starting symmetry unless such an order lowers it. All this is at 0 K, for perfectly ordered crystals, without zero-point energy, spin–orbit coupling or a Hubbard U. VASP gives the energies, forces and stresses, and our own optimiser moves the atoms and the cell, with the stress corrected for the finite cutoff."}, "structure": {"cell": {"a": 5.568}, "sites": [["Al", "4a", 0, 0, 0], ["P", "4c", 0.25, 0.25, 0.25]], "relaxed_in": "vdW-DF2", "starting_structure": "a measured one from the Crystallography Open Database", "before_relaxation": {"space_group": "F-43m", "cell": {"a": 5.451}, "sites": [["Al", "4a", 0, 0, 0], ["P", "4c", 0.25, 0.25, 0.25]]}}, "values": {"volume_Å3_per_atom": 21.57, "density_g_per_cm3": 2.23, "formation_energy_eV_per_atom": -0.884, "band_gap_eV": 2.01, "least_direct_gap_eV": 2.85, "magnetic_order": "none"}, "measured": ["Measured at an unlisted temperature: a = 5.451 Å (Wyckoff, Crystal Structures, volume 1, 1963; COD 9008831). That cell is probably in the old kX units, and so may be 0.2% too short. The relaxed volume is 6.6% larger."], "notes_on_the_results": {"notes": ["Relaxed AlP: space group F-43m, 2 atoms in the primitive cell, 21.57 Å³ per atom, 2.23 g/cm³", "Neighbours: Al has 4 P at 2.41 Å [AlP₄ tetrahedron]. P has 4 Al at 2.41 Å. The shortest Al–Al distance is 3.94 Å.", "Formation energy: −0.884 eV per atom, from fcc Al (space group Fm-3m) and black P (space group Cmce; measured enthalpies start from red P or else from white P, which lies higher).", "Magnetism: no moments survive from a start with parallel spins.", "Band gap (vdW-DF2): 2.01 eV, indirect, from Γ to X. The least direct gap is 2.85 eV, at Γ."]}, "run_times": {"this_calculation": ["The learned potential PET-MAD, first guess at the structure, which DFT may not use (2 atoms): 13 s on 4 vCPUs (AMD EPYC).", "VASP, vdW-DF2 single point, 2 runs (2 atoms): 8 s (432 k-points) and 11 s (5×5×5 k-mesh, spin-polarised, light settings) on 16 vCPUs (AMD EPYC).", "The learned potential PET-OMat, finite-difference Hessian to precondition DFT's relaxation (2 atoms): 7 s on 4 vCPUs (Intel Xeon).", "VASP, vdW-DF2 relaxation (2 atoms, 5×5×5 k-mesh, 3 steps): 15 s on 16 vCPUs (AMD EPYC).", "VASP, vdW-DF2 single point with band energies (2 atoms, 6×6×6 k-mesh, bands at 108 k-points): 21 s on 16 vCPUs (AMD EPYC).", "Together these used 16 vCPU-minutes."]}}